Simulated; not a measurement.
{"material": "amorphous Sb₂₈Ge₂₄Se₂₅Te₂₃", "family": "infrared chalcogenide glasses", "design": {"base": "Ge", "second": "Sb", "second_percent": 28, "third": "Te", "third_percent": 23, "fourth": "Se", "fourth_percent": 25}, "nominal_atomic_percent": {"Ge": 24.0, "Sb": 28.0, "Se": 25.0, "Te": 23.0}, "method": "One cell of this glass, which learned potentials quenched from the melt and DFT then relaxed. One cell's values scatter about the glass's. The melts were cooled under a load, which was chosen to bring six trial glasses near their measured densities. So fast a quench leaves more disorder than a real glass has, and the composition may really crystallise or unmix. VASP then calculated the cells in r²SCAN+rVV10 at one k-point, without spin. A learned potential proposes how the ions follow a strain or a field, and directions in which it slides are pinned. That can leave one cell's modulus a fifth too high. The moduli are Voigt's averages, an upper bound. Neighbours are counted within 0.4 Å of the sum of their covalent radii but not across four-membered rings, and their means are over the atoms. The mean bond length averages each kind of bond's median. The formation energy is from the elements' crystals and molecules, with no correction. The electrons' responses are plain r²SCAN's. The spectrum is of independent electrons on a finer mesh, with the empty bands raised by HSE06's shift. Tauc's line is fitted where α is 100,000 to 400,000 per cm. The index is at 1550 nm, from that spectrum alone. The index leaves out the defects' absorption, below the Tauc gap or under 0.25 eV in r²SCAN. A nearly gapless cell's index can be a fifth from the others'.", "check_against_measurements": {"summary": "Against measurements on chalcogenide films and glasses, this method's mean error, and its root-mean-square error in a change, were: density 3% low and 4% (32 cases, and 1 with no value); Young's modulus 14% low and 20% (32 cases); index 7% high and 11% (18 cases); dielectric constant κ 4% high and 24% (8 cases, and 2 with no value); Tauc gap 22% low and 29% (27 cases). Over amorphous materials of all sorts, they were 1% high and 2% for 50 bond lengths, and 1% high and 13% for 53 coordination numbers. Between like materials the Tauc gap did no better than predicting no change. There were too few cases to judge dielectric constant κ. No formation energy or thermal conductivity was compared.", "properties": {"density": {"bar": "met", "least_change_taken_as_resolved": "10%"}, "Young's modulus": {"bar": "missed, with an error in a change of 20%, against a bar of 13% and 44% for predicting no change", "least_change_taken_as_resolved": "22%"}, "refractive index": {"bar": "missed, with an error in a change of 11%, against a bar of 3.5% and 22% for predicting no change", "least_change_taken_as_resolved": "13%"}, "mean bond length": {"bar": "missed, with an error in a change of 2.7% among films, against a bar of 2% and 22% for predicting no change", "least_change_taken_as_resolved": "4%"}, "mean coordination number": {"bar": "missed, with an error in a change of 13% (15% among films), against a bar of 10% and 69% for predicting no change", "least_change_taken_as_resolved": "17%"}}, "failed": {"Tauc gap, between like materials": "an error in a change of 29%, against a bar of 9% and 24% for predicting no change"}}, "atoms_in_the_cell": {"Ge": 24, "Sb": 28, "Se": 25, "Te": 23}, "density_g_per_cm3": 5.432, "youngs_modulus_gpa": 23.826, "mean_coordination": 2.88, "mean_bond_length_angstrom": 2.67, "formation_energy_ev_per_atom": -0.046, "static_dielectric_constant": 33.082, "refractive_index": 4.393, "tauc_gap_ev": 0.645, "bulk_modulus_gpa": 19.765, "shear_modulus_gpa": 9.17, "electronic_dielectric_constant": 16.356, "hse06_gap_between_levels_at_gamma_ev": 0.605, "failures": [], "structure_from_the_learned_potential": {"cubic_cell_side_angstrom": 14.493, "positions_angstrom": {"Ge": [[0.797, 11.069, 4.581], [8.116, 4.664, 4.857], [5.313, 7.501, 5.438], [8.658, 6.486, 2.417], [10.321, 1.738, 5.48], [1.992, 2.955, 0.784], [8.692, 8.827, 3.21], [11.139, 9.538, 0.086], [10.916, 11.279, 4.99], [13.307, 7.337, 12.056], [14.212, 12.802, 3.075], [3.876, 9.682, 14.072], [13.185, 8.733, 3.065], [8.18, 12.342, 7.3], [1.053, 13.922, 10.261], [10.137, 8.977, 5.179], [0.009, 10.88, 10.604], [4.351, 12.397, 4.448], [5.077, 10.036, 10.893], [1.885, 1.552, 13.262], [6.584, 9.417, 4.412], [11.013, 0.096, 3.677], [9.952, 0.738, 0.268], [6.016, 6.95, 11.524]], "Sb": [[5.234, 1.352, 3.791], [9.925, 0.829, 11.227], [12.048, 11.55, 11.584], [1.661, 7.083, 5.735], [9.015, 8.58, 7.591], [1.313, 13.627, 14.189], [4.001, 13.019, 0.541], [3.972, 1.517, 11.625], [12.446, 7.653, 5.379], [2.597, 6.455, 9.639], [0.003, 2.72, 11.81], [9.566, 4.713, 8.715], [4.298, 11.975, 9.289], [2.523, 3.196, 5.485], [5.752, 0.751, 14.275], [4.582, 4.263, 12.379], [13.197, 11.194, 14.231], [7.432, 3.543, 12.611], [12.072, 12.228, 7.165], [7.075, 14.33, 2.165], [8.784, 10.428, 1.067], [2.171, 12.101, 11.841], [1.901, 1.873, 9.597], [3.964, 0.535, 7.687], [1.096, 5.515, 0.752], [13.103, 3.023, 2.56], [12.772, 1.761, 8.262], [7.529, 8.371, 13.865]], "Se": [[5.239, 10.772, 2.953], [3.574, 8.346, 11.808], [11.915, 14.477, 1.4], [5.764, 13.83, 5.74], [5.859, 10.884, 13.007], [6.727, 8.647, 9.924], [11.938, 7.63, 1.37], [6.694, 10.36, 6.612], [0.617, 12.225, 8.617], [10.216, 5.301, 3.877], [6.756, 5.107, 2.979], [0.831, 1.687, 2.493], [4.952, 5.149, 9.903], [10.669, 2.367, 13.212], [2.769, 11.494, 5.924], [7.995, 2.408, 5.595], [13.095, 14.138, 4.861], [12.295, 11.083, 2.984], [9.364, 12.86, 4.076], [9.01, 6.216, 0.121], [3.326, 14.055, 2.952], [4.656, 2.941, 6.966], [10.11, 10.953, 8.531], [10.977, 6.895, 8.378], [8.702, 1.838, 1.951]], "Te": [[7.115, 6.107, 6.814], [5.31, 7.809, 0.976], [4.576, 2.975, 1.244], [10.313, 0.286, 7.718], [3.697, 5.926, 4.131], [13.206, 4.195, 14.419], [1.69, 0.523, 6.077], [1.291, 9.134, 2.864], [11.701, 3.54, 10.149], [8.763, 13.496, 13.252], [13.929, 9.844, 6.571], [12.111, 3.551, 6.092], [13.193, 14.407, 11.307], [0.312, 9.0, 13.605], [14.311, 8.404, 9.769], [10.88, 8.818, 12.051], [6.927, 12.783, 9.667], [7.492, 1.985, 10.311], [1.391, 5.273, 12.031], [8.72, 5.712, 11.271], [3.719, 8.3, 7.38], [1.119, 4.784, 7.528], [14.458, 5.36, 3.435]]}}, "structure_relaxed_by_dft": {"cubic_cell_side_angstrom": 14.543, "positions_angstrom": {"Ge": [[0.928, 11.166, 4.499], [8.036, 4.611, 4.922], [5.341, 7.4, 5.479], [8.659, 6.497, 2.479], [10.315, 1.585, 5.416], [2.036, 2.979, 0.93], [8.673, 8.844, 3.242], [11.106, 9.613, 0.083], [10.892, 11.439, 4.943], [13.202, 7.352, 12.009], [14.257, 12.868, 3.013], [3.871, 9.766, 14.031], [13.232, 8.866, 3.009], [8.453, 12.165, 7.237], [1.103, 13.987, 10.402], [10.181, 9.1, 5.174], [0.094, 10.953, 10.747], [4.425, 12.418, 4.558], [5.14, 10.154, 10.808], [1.796, 1.619, 13.454], [6.575, 9.376, 4.492], [11.219, 0.284, 3.273], [10.164, 0.482, 0.043], [6.054, 6.991, 11.515]], "Sb": [[5.675, 1.177, 3.97], [9.879, 0.857, 11.118], [12.132, 11.648, 11.644], [1.646, 7.151, 5.839], [9.19, 8.625, 7.652], [1.239, 13.689, 14.295], [3.874, 13.034, 0.667], [3.907, 1.614, 11.832], [12.53, 7.823, 5.335], [2.542, 6.535, 9.759], [14.383, 2.802, 12.076], [9.642, 4.774, 8.728], [4.493, 12.216, 9.281], [2.149, 3.206, 5.598], [5.646, 0.649, 14.377], [4.599, 4.339, 12.547], [13.233, 11.204, 14.278], [7.447, 3.557, 12.638], [12.251, 12.36, 7.024], [7.175, 14.142, 2.038], [8.749, 10.461, 1.097], [2.297, 12.195, 11.965], [1.901, 1.929, 9.764], [3.956, 0.833, 7.926], [1.12, 5.547, 0.778], [13.143, 3.045, 2.682], [12.85, 1.692, 8.22], [7.517, 8.436, 13.917]], "Se": [[5.245, 10.775, 3.041], [3.582, 8.496, 11.734], [12.204, 14.182, 0.896], [5.896, 13.796, 5.841], [5.884, 10.94, 12.999], [6.802, 8.684, 9.932], [11.879, 7.716, 1.415], [6.709, 10.333, 6.675], [0.696, 12.301, 8.746], [10.15, 5.241, 3.961], [6.705, 5.178, 3.042], [0.829, 1.732, 2.626], [4.85, 5.118, 10.013], [10.653, 2.324, 13.161], [2.804, 11.524, 6.01], [7.887, 2.372, 5.714], [13.229, 14.155, 4.831], [12.322, 11.149, 2.952], [9.515, 13.068, 3.928], [8.974, 6.268, 0.174], [3.443, 14.114, 3.116], [4.474, 3.111, 6.747], [10.355, 10.855, 8.542], [11.102, 6.919, 8.477], [8.882, 1.548, 1.802]], "Te": [[7.129, 6.047, 6.909], [5.245, 7.839, 0.922], [4.621, 2.935, 1.301], [10.371, 0.203, 7.784], [3.617, 5.856, 4.227], [13.232, 4.253, 14.496], [1.722, 0.454, 6.278], [1.301, 9.151, 2.784], [11.754, 3.497, 10.128], [8.776, 13.438, 13.072], [14.04, 9.993, 6.495], [12.163, 3.477, 6.119], [13.261, 14.484, 11.412], [0.19, 8.878, 13.68], [14.299, 8.515, 9.786], [10.811, 8.941, 12.087], [7.206, 12.756, 9.588], [7.432, 2.087, 10.275], [1.257, 5.378, 12.103], [8.73, 5.756, 11.286], [3.789, 8.281, 7.429], [0.932, 4.947, 7.674], [14.397, 5.48, 3.395]]}}, "run_times": ["melt and quench on a learned NEP in LAMMPS, and an anneal on PET-MAD-S 1.6, 6 runs (100 atoms): 946 to 1,264 s each on 4 vCPUs (AMD EPYC).", "r²SCAN+rVV10 relaxation in VASP, 6 runs (100 atoms): 499 to 1,232 s each on 16 vCPUs (AMD EPYC, Intel Xeon).", "r²SCAN response to a field in VASP, 4 runs (100 atoms): 2,032 to 4,271 s each on 16 vCPUs (AMD EPYC, Intel Xeon).", "r²SCAN+rVV10 force constants in VASP, 4 runs (100 atoms): 454 to 694 s each on 16 vCPUs (AMD EPYC, Intel Xeon).", "r²SCAN+rVV10 elastic constants in VASP, 6 runs (100 atoms): 675 to 1,322 s each on 16 vCPUs (AMD EPYC).", "HSE06 levels in VASP, 4 runs (100 atoms): 169 to 213 s each on 16 vCPUs (AMD EPYC, Intel Xeon).", "r²SCAN optical spectrum in VASP, 4 runs (100 atoms): 631 to 835 s each on 16 vCPUs (AMD EPYC)."]}